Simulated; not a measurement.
{"formula": "V5Mo4Cr2", "space_group": "P-1", "property": "altermagnetism and spin splitting", "method": {"name": "r²SCAN", "program": "dft", "known_error": "Its classing of a given order agreed with a second analysis for all 137 antiferromagnets in our tests, so it is as sure as the calculated order and structure."}, "notes": ["The remaining notes are on the crystal's structure and ground state.", "r²SCAN puts the magnetic metals Cr, Fe and Co too low in energy beside many of their compounds, so one that has been made can seem unstable, most of all where that element is among its competing phases.", "r²SCAN can give a metal moments that are too large, or that the real one lacks, and can choose the wrong order."], "structure": {"cell": {"a": 2.656, "b": 6.526, "c": 9.01, "alpha": 92.17, "beta": 95.43, "gamma": 97.62}, "sites": [["V", "1a", 0, 0, 0], ["V", "2i", 0.3637, 0.2658, 0.8155], ["V", "2i", 0.4527, 0.0844, 0.2749], ["Mo", "2i", 0.1789, 0.6412, 0.9095], ["Mo", "2i", 0.275, 0.4538, 0.364], ["Cr", "2i", 0.0913, 0.8259, 0.4551]], "relaxed_in": "r²SCAN", "starting_structure": "a calculated one from the Alexandria database"}, "values": {"is_altermagnet": false, "largest_spin_moment_within_a_sphere_μB": 1.9}, "ground_state": {"method": "r²SCAN", "program": "dft", "energy_above_hull_meV_per_atom": 83, "magnetic_order": "antiferromagnetic"}, "notes_on_the_results": {"notes": ["In the calculated order, spins are opposed in all of the Cr–Cr pairs at 2.51 Å and in all of the V2–V3 pairs at 2.52 Å. An element's sites are numbered as they come in the structure. The real crystal's pattern can be another.", "It isn't an altermagnet, since a translation takes one spin's atoms to the other's, which makes the two spins' bands the same at every k-point. None of the orders that were searched is one."]}}